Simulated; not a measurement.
{"formula": "Cs2TeCl6", "space_group": "Fm-3m", "property": "dielectric response", "method": {"name": "r²SCAN perturbation theory for the field, and r²SCAN+rVV10 finite displacements for the vibrations, at 0 K", "program": "dft", "known_error": "In our tests against measurements, in r²SCAN, electronic permittivities of main-group and closed-shell compounds were typically 4% too high (65 crystals), and static ones under 20 were 4% off (85, mostly measured at room temperature)."}, "notes": ["The indices and the reflectance, at normal incidence, hold well below the gap and above the vibrations, and the polarisability is by Clausius and Mossotti's relation.", "Tensors have x along a and y in the plane of a and b, and a Born tensor is that of the atom at its site's listed position, with a row for each direction of the field.", "The listed frequencies are harmonic, at Γ and transverse, with each degenerate set given once. Stability away from Γ wasn't calculated.", "The values leave out spin–orbit coupling.", "The remaining notes are on the crystal's structure and ground state.", "The gap of a halide in r²SCAN+rVV10 is typically 25 to 35% too narrow, by our tests.", "With spin–orbit coupling a gap in r²SCAN+rVV10 is usually too narrow, so it needn't be nearer the real one than the gap without."], "structure": {"cell": {"a": 10.37}, "sites": [["Cs", "8c", 0.25, 0.25, 0.25], ["Te", "4a", 0, 0, 0], ["Cl", "24e", 0.2462, 0, 0]], "relaxed_in": "r²SCAN+rVV10", "starting_structure": "a measured one from the Crystallography Open Database"}, "values": {"static_permittivity": 6.43, "electronic_permittivity": 3.3, "ionic_permittivity": 3.13, "refractive_index": 1.82, "principal_refractive_indices": [1.817, 1.817, 1.817], "birefringence": 0.0, "reflectance_below_the_gap": 0.084, "electronic_polarisability_Å3_per_formula_unit": 28.9, "static_permittivity_tensor": [[6.43, 0, 0], [0, 6.43, 0], [0, 0, 6.43]], "electronic_permittivity_tensor": [[3.3, 0, 0], [0, 3.3, 0], [0, 0, 3.3]], "born_charges_e": [{"site": "Cs", "mean": 1.31}, {"site": "Te", "mean": 4.38}, {"site": "Cl", "mean": -1.17, "tensor": [[-2.31, 0, 0], [0, -0.6, 0], [0, 0, -0.6]]}], "infrared_active_frequencies_cm-1": [65, 125, 241], "permittivity_that_each_adds": [1.62, 0.07, 1.43], "other_optical_frequencies_cm-1": [52, 61, 105, 140, 237, 285], "highest_polar_longitudinal_frequency_cm-1": 290}, "measured": ["The measured highest Raman-active phonon that isn't an LO mode is 289 cm⁻¹, at room temperature, by Raman spectroscopy, on a single crystal (Folgueras et al., 2021).", "A measured frequency includes anharmonicity, which a harmonic one leaves out, and a mode that the measurement doesn't see can lie higher.", "Measured: highest zone-centre phonon 286 cm⁻¹ (powder, Raman)."], "ground_state": {"method": "r²SCAN+rVV10", "program": "dft", "energy_above_hull_meV_per_atom": 0, "magnetic_order": "none"}, "notes_on_the_results": {"notes": ["Of the 3.13 that the ions add to the mean permittivity, 1.62 comes from the vibration at 65 cm⁻¹ (kinetic energy 54% Cs, 24% Te and 22% Cl) and 1.43 from that at 241 cm⁻¹ (55% Cl and 45% Te). The polar vibrations' mean frequency, weighted by what each adds and taken over inverse squares, is 87 cm⁻¹.", "The lowest optical vibration's kinetic energy is 98% Cs, and the highest one's 100% Cl.", "The structure's symmetry forbids piezoelectricity."]}, "run_times": {"this_property": ["r²SCAN+rVV10 finite-difference Γ-point phonons with their ground state (9 atoms, 4×4×4 k-mesh): 9 s on 16 vCPUs (AMD EPYC).", "r²SCAN DFPT permittivity and Born charges with their ground state (9 atoms, 4×4×4 k-mesh, further k-points of its own for the field's response): 19 s on 4 vCPUs (AMD EPYC).", "Together these used 3.7 vCPU-minutes."]}}